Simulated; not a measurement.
{"material": "amorphous Si₀.₆Al₀.₄O₁.₈ on GaN", "family": "amorphous insulators on GaN and silicon carbide", "design": {"channel": "GaN", "host": "Si", "guest": "Al", "share": 0.4, "nitrogen": 0}, "what": "one periodic stack of amorphous Si₀.₆Al₀.₄O₁.₈ and GaN(0001), with two interfaces", "formula": "Al18Ga120H18N120O90Si27", "method": "Quenched from the melt with the learned potential PET-MAD, and partly relaxed in r²SCAN with the channel's inner planes held. The barriers use this stack's line-up, HSE06 edges for the channel, and dielectric-dependent PBE0 edges for the vibrating glass. The channel is two mirrored halves, whose backs are capped with hydrogen and face each other across a gap.", "check_against_measurements": {"summary": "Barriers for holes were compared with 18 photoemission values from three groups, mostly of simple oxides on GaN. A change of insulator within one group's values was 0.63 eV off, against 1.03 eV for predicting no change, but among the metal oxides alone it was hardly better than predicting no change. Barriers for electrons failed the same check (1.6 eV off, no better than no change), and oxynitrides, the interface's own dipole and the other properties are unchecked.", "properties": {"barrier for holes": {"bar": "missed, with an error in a change of 0.63 eV, where 0.5 was allowed and predicting no change gives 1.03", "least_change_taken_as_resolved": "0.65 eV"}}, "failed": {"barrier for electrons": "an error in a change of 1.63 eV, against a bar of 0.50 and 1.60 for predicting no change"}}, "caveats": ["The hybrid's gaps of these glasses can miss those of real films by about 2 eV either way. Silica's is 9.9 eV against a measured 8.9 (Afanas'ev and Stesmans, 2000), and MgO's barriers on GaN are 2.3 eV for holes and 0.1 for electrons, against a measured 1.2 and 2.8 (Supardan and colleagues, 2019)."], "caution": "Some of these results are doubtful; see the notes after them.", "against_photoemission": "This very pair wasn't compared. In the check's SiO₂ on GaN, the barrier for holes is within 0.1 eV of the median of 2 series of measurements (whose values span 1.2 eV). This design may miss by another amount.", "quench_ps": 13.8, "barriers_ev": {"electrons": 4.87, "holes": 0.685}, "r2scan_gap_at_one_k_point_ev": 0.316, "largest_force_left_ev_angstrom": 0.037, "structure_from_learned_potential": {"lattice_angstrom": [[9.567, 5.524, 0.0], [-9.567, 5.524, 0.0], [0.0, 0.0, 47.416]], "sites_fractional": [["Ga", 0.0064, 0.5084, 0.5942], ["Ga", 0.1735, 0.8319, 0.5905], ["Ga", 0.0102, 0.0056, 0.5912], ["Ga", 0.1646, 0.3286, 0.5897], ["Ga", 0.3363, 0.6672, 0.5907], ["Ga", 0.3429, 0.1694, 0.5924], ["Ga", 0.4943, 0.5003, 0.5931], ["Ga", 0.6653, 0.8291, 0.5896], ["Ga", 0.5053, 0.0033, 0.5846], ["Ga", 0.6713, 0.3341, 0.5936], ["Ga", 0.8267, 0.6606, 0.5933], ["Ga", 0.8329, 0.1625, 0.5931], ["N", 0.1724, 0.6683, 0.5771], ["N", 0.3361, 0.0008, 0.5768], ["N", 0.1756, 0.1649, 0.5775], ["N", 0.3283, 0.499, 0.577], ["N", 0.4992, 0.8334, 0.5767], ["N", 0.5057, 0.338, 0.5798], ["N", 0.6633, 0.6619, 0.5779], ["N", 0.8404, 0.9978, 0.5784], ["N", 0.6707, 0.1696, 0.5771], ["N", 0.8374, 0.501, 0.5795], ["N", 0.0012, 0.8311, 0.5812], ["N", 0.996, 0.3357, 0.579], ["Ga", 0.167, 0.6659, 0.5365], ["Ga", 0.3325, 0.0004, 0.5358], ["Ga", 0.1681, 0.1663, 0.5365], ["Ga", 0.3329, 0.4999, 0.5364], ["Ga", 0.4992, 0.832, 0.5355], ["Ga", 0.5013, 0.3345, 0.5379], ["Ga", 0.6659, 0.6649, 0.537], ["Ga", 0.8347, 0.0004, 0.537], ["Ga", 0.6691, 0.1692, 0.5362], ["Ga", 0.8344, 0.4998, 0.5379], ["Ga", 0.9993, 0.8324, 0.5376], ["Ga", 0.9989, 0.3345, 0.5376], ["N", 0.0, 0.5, 0.5235], ["N", 0.1667, 0.8333, 0.5235], ["N", 0.0, 0.0, 0.5235], ["N", 0.1667, 0.3333, 0.5235], ["N", 0.3333, 0.6667, 0.5235], ["N", 0.3333, 0.1667, 0.5235], ["N", 0.5, 0.5, 0.5235], ["N", 0.6667, 0.8333, 0.5235], ["N", 0.5, 0.0, 0.5235], ["N", 0.6667, 0.3333, 0.5235], ["N", 0.8333, 0.6667, 0.5235], ["N", 0.8333, 0.1667, 0.5235], ["Ga", 0.0, 0.5, 0.4822], ["Ga", 0.1667, 0.8333, 0.4822], ["Ga", 0.0, 0.0, 0.4822], ["Ga", 0.1667, 0.3333, 0.4822], ["Ga", 0.3333, 0.6667, 0.4822], ["Ga", 0.3333, 0.1667, 0.4822], ["Ga", 0.5, 0.5, 0.4822], ["Ga", 0.6667, 0.8333, 0.4822], ["Ga", 0.5, 0.0, 0.4822], ["Ga", 0.6667, 0.3333, 0.4822], ["Ga", 0.8333, 0.6667, 0.4822], ["Ga", 0.8333, 0.1667, 0.4822], ["N", 0.1667, 0.6667, 0.4687], ["N", 0.3333, 1.0, 0.4687], ["N", 0.1667, 0.1667, 0.4687], ["N", 0.3333, 0.5, 0.4687], ["N", 0.5, 0.8333, 0.4687], ["N", 0.5, 0.3333, 0.4687], ["N", 0.6667, 0.6667, 0.4687], ["N", 0.8333, 1.0, 0.4687], ["N", 0.6667, 0.1667, 0.4687], ["N", 0.8333, 0.5, 0.4687], ["N", 0.0, 0.8333, 0.4687], ["N", 1.0, 0.3333, 0.4687], ["Ga", 0.1667, 0.6667, 0.4274], ["Ga", 0.3333, 1.0, 0.4274], ["Ga", 0.1667, 0.1667, 0.4274], ["Ga", 0.3333, 0.5, 0.4274], ["Ga", 0.5, 0.8333, 0.4274], ["Ga", 0.5, 0.3333, 0.4274], ["Ga", 0.6667, 0.6667, 0.4274], ["Ga", 0.8333, 1.0, 0.4274], ["Ga", 0.6667, 0.1667, 0.4274], ["Ga", 0.8333, 0.5, 0.4274], ["Ga", 0.0, 0.8333, 0.4274], ["Ga", 1.0, 0.3333, 0.4274], ["N", 0.0, 0.5, 0.4139], ["N", 0.1667, 0.8333, 0.4139], ["N", 0.0, 0.0, 0.4139], ["N", 0.1667, 0.3333, 0.4139], ["N", 0.3333, 0.6667, 0.4139], ["N", 0.3333, 0.1667, 0.4139], ["N", 0.5, 0.5, 0.4139], ["N", 0.6667, 0.8333, 0.4139], ["N", 0.5, 0.0, 0.4139], ["N", 0.6667, 0.3333, 0.4139], ["N", 0.8333, 0.6667, 0.4139], ["N", 0.8333, 0.1667, 0.4139], ["Ga", 0.0, 0.5, 0.3726], ["Ga", 0.1667, 0.8333, 0.3726], ["Ga", 0.0, 0.0, 0.3726], ["Ga", 0.1667, 0.3333, 0.3726], ["Ga", 0.3333, 0.6667, 0.3726], ["Ga", 0.3333, 0.1667, 0.3726], ["Ga", 0.5, 0.5, 0.3726], ["Ga", 0.6667, 0.8333, 0.3726], ["Ga", 0.5, 0.0, 0.3726], ["Ga", 0.6667, 0.3333, 0.3726], ["Ga", 0.8333, 0.6667, 0.3726], ["Ga", 0.8333, 0.1667, 0.3726], ["N", 0.1667, 0.6667, 0.3591], ["N", 0.3333, 1.0, 0.3591], ["N", 0.1667, 0.1667, 0.3591], ["N", 0.3333, 0.5, 0.3591], ["N", 0.5, 0.8333, 0.3591], ["N", 0.5, 0.3333, 0.3591], ["N", 0.6667, 0.6667, 0.3591], ["N", 0.8333, 1.0, 0.3591], ["N", 0.6667, 0.1667, 0.3591], ["N", 0.8333, 0.5, 0.3591], ["N", 0.0, 0.8333, 0.3591], ["N", 1.0, 0.3333, 0.3591], ["H", 0.3333, 1.0, 0.3376], ["H", 0.1667, 0.1667, 0.3376], ["H", 0.3333, 0.5, 0.3376], ["H", 0.5, 0.8333, 0.3376], ["H", 0.6667, 0.6667, 0.3376], ["H", 0.6667, 0.1667, 0.3376], ["H", 0.8333, 0.5, 0.3376], ["H", 0.0, 0.8333, 0.3376], ["H", 1.0, 0.3333, 0.3376], ["Ga", 0.9914, 0.498, 0.0025], ["Ga", 0.1796, 0.8365, 0.0054], ["Ga", 0.0046, 0.0025, 0.998], ["Ga", 0.1704, 0.3445, 0.001], ["Ga", 0.3349, 0.6721, 0.9987], ["Ga", 0.34, 0.1648, 0.9995], ["Ga", 0.4982, 0.4991, 0.0001], ["Ga", 0.6614, 0.8431, 0.9987], ["Ga", 0.489, 0.9921, 0.003], ["Ga", 0.6669, 0.3371, 0.9999], ["Ga", 0.8444, 0.6768, 0.0006], ["Ga", 0.8395, 0.1652, 0.9964], ["N", 0.1637, 0.6589, 0.0141], ["N", 0.3366, 0.0092, 0.0185], ["N", 0.1708, 0.172, 0.0102], ["N", 0.3381, 0.508, 0.0142], ["N", 0.4957, 0.8308, 0.0156], ["N", 0.4997, 0.3342, 0.0137], ["N", 0.67, 0.674, 0.0098], ["N", 0.837, 0.0002, 0.0117], ["N", 0.668, 0.1649, 0.0099], ["N", 0.8295, 0.5053, 0.0151], ["N", 0.0103, 0.8424, 0.0137], ["N", 0.9965, 0.3312, 0.014], ["Ga", 0.167, 0.6645, 0.0554], ["Ga", 0.3344, 0.002, 0.0576], ["Ga", 0.1677, 0.1671, 0.0538], ["Ga", 0.3342, 0.5017, 0.0549], ["Ga", 0.499, 0.8321, 0.0558], ["Ga", 0.4996, 0.3329, 0.0547], ["Ga", 0.6668, 0.6677, 0.0538], ["Ga", 0.834, 0.0006, 0.0539], ["Ga", 0.6679, 0.167, 0.0537], ["Ga", 0.8326, 0.5006, 0.0556], ["Ga", 0.0011, 0.8351, 0.0553], ["Ga", 0.9991, 0.3323, 0.0549], ["N", 0.0, 0.5, 0.0683], ["N", 0.1667, 0.8333, 0.0683], ["N", 0.0, 0.0, 0.0683], ["N", 0.1667, 0.3333, 0.0683], ["N", 0.3333, 0.6667, 0.0683], ["N", 0.3333, 0.1667, 0.0683], ["N", 0.5, 0.5, 0.0683], ["N", 0.6667, 0.8333, 0.0683], ["N", 0.5, 0.0, 0.0683], ["N", 0.6667, 0.3333, 0.0683], ["N", 0.8333, 0.6667, 0.0683], ["N", 0.8333, 0.1667, 0.0683], ["Ga", 0.0, 0.5, 0.1095], ["Ga", 0.1667, 0.8333, 0.1095], ["Ga", 0.0, 0.0, 0.1095], ["Ga", 0.1667, 0.3333, 0.1095], ["Ga", 0.3333, 0.6667, 0.1095], ["Ga", 0.3333, 0.1667, 0.1095], ["Ga", 0.5, 0.5, 0.1095], ["Ga", 0.6667, 0.8333, 0.1095], ["Ga", 0.5, 0.0, 0.1095], ["Ga", 0.6667, 0.3333, 0.1095], ["Ga", 0.8333, 0.6667, 0.1095], ["Ga", 0.8333, 0.1667, 0.1095], ["N", 0.1667, 0.6667, 0.123], ["N", 0.3333, 1.0, 0.123], ["N", 0.1667, 0.1667, 0.123], ["N", 0.3333, 0.5, 0.123], ["N", 0.5, 0.8333, 0.123], ["N", 0.5, 0.3333, 0.123], ["N", 0.6667, 0.6667, 0.123], ["N", 0.8333, 1.0, 0.123], ["N", 0.6667, 0.1667, 0.123], ["N", 0.8333, 0.5, 0.123], ["N", 0.0, 0.8333, 0.123], ["N", 1.0, 0.3333, 0.123], ["Ga", 0.1667, 0.6667, 0.1643], ["Ga", 0.3333, 1.0, 0.1643], ["Ga", 0.1667, 0.1667, 0.1643], ["Ga", 0.3333, 0.5, 0.1643], ["Ga", 0.5, 0.8333, 0.1643], ["Ga", 0.5, 0.3333, 0.1643], ["Ga", 0.6667, 0.6667, 0.1643], ["Ga", 0.8333, 1.0, 0.1643], ["Ga", 0.6667, 0.1667, 0.1643], ["Ga", 0.8333, 0.5, 0.1643], ["Ga", 0.0, 0.8333, 0.1643], ["Ga", 1.0, 0.3333, 0.1643], ["N", 0.0, 0.5, 0.1778], ["N", 0.1667, 0.8333, 0.1778], ["N", 0.0, 0.0, 0.1778], ["N", 0.1667, 0.3333, 0.1778], ["N", 0.3333, 0.6667, 0.1778], ["N", 0.3333, 0.1667, 0.1778], ["N", 0.5, 0.5, 0.1778], ["N", 0.6667, 0.8333, 0.1778], ["N", 0.5, 0.0, 0.1778], ["N", 0.6667, 0.3333, 0.1778], ["N", 0.8333, 0.6667, 0.1778], ["N", 0.8333, 0.1667, 0.1778], ["Ga", 0.0, 0.5, 0.2191], ["Ga", 0.1667, 0.8333, 0.2191], ["Ga", 0.0, 0.0, 0.2191], ["Ga", 0.1667, 0.3333, 0.2191], ["Ga", 0.3333, 0.6667, 0.2191], ["Ga", 0.3333, 0.1667, 0.2191], ["Ga", 0.5, 0.5, 0.2191], ["Ga", 0.6667, 0.8333, 0.2191], ["Ga", 0.5, 0.0, 0.2191], ["Ga", 0.6667, 0.3333, 0.2191], ["Ga", 0.8333, 0.6667, 0.2191], ["Ga", 0.8333, 0.1667, 0.2191], ["N", 0.1667, 0.6667, 0.2326], ["N", 0.3333, 1.0, 0.2326], ["N", 0.1667, 0.1667, 0.2326], ["N", 0.3333, 0.5, 0.2326], ["N", 0.5, 0.8333, 0.2326], ["N", 0.5, 0.3333, 0.2326], ["N", 0.6667, 0.6667, 0.2326], ["N", 0.8333, 1.0, 0.2326], ["N", 0.6667, 0.1667, 0.2326], ["N", 0.8333, 0.5, 0.2326], ["N", 0.0, 0.8333, 0.2326], ["N", 1.0, 0.3333, 0.2326], ["H", 0.3333, 1.0, 0.2541], ["H", 0.1667, 0.1667, 0.2541], ["H", 0.3333, 0.5, 0.2541], ["H", 0.5, 0.8333, 0.2541], ["H", 0.6667, 0.6667, 0.2541], ["H", 0.6667, 0.1667, 0.2541], ["H", 0.8333, 0.5, 0.2541], ["H", 0.0, 0.8333, 0.2541], ["H", 1.0, 0.3333, 0.2541], ["Si", 0.6541, 0.7247, 0.7474], ["Si", 0.7317, 0.3934, 0.7578], ["Al", 0.3623, 0.97, 0.7919], ["O", 0.5465, 0.1839, 0.8715], ["O", 0.8432, 0.4838, 0.6685], ["O", 0.9793, 0.1929, 0.6723], ["O", 0.7332, 0.2163, 0.6806], ["O", 0.9878, 0.4294, 0.8229], ["O", 0.0926, 0.9969, 0.7493], ["O", 0.4389, 0.9392, 0.9327], ["O", 0.0484, 0.445, 0.9169], ["O", 0.9572, 0.763, 0.6703], ["O", 0.2617, 0.4712, 0.7434], ["Al", 0.4969, 0.328, 0.8776], ["Al", 0.4488, 0.2415, 0.7212], ["Al", 0.6487, 0.6495, 0.8493], ["Si", 0.5059, 0.8399, 0.9417], ["O", 0.0459, 0.5596, 0.8697], ["O", 0.4597, 0.6019, 0.677], ["O", 0.4649, 0.2823, 0.8355], ["Si", 0.521, 0.1703, 0.8367], ["O", 0.3285, 0.1064, 0.7841], ["Si", 0.0749, 0.7159, 0.7623], ["O", 0.3179, 0.4729, 0.9097], ["Si", 0.6979, 0.895, 0.8929], ["O", 0.6708, 0.3873, 0.9629], ["O", 0.4953, 0.9722, 0.7719], ["O", 0.6058, 0.8004, 0.6261], ["Si", 0.7716, 0.6306, 0.7942], ["O", 0.59, 0.2865, 0.7422], ["O", 0.1695, 0.8975, 0.9374], ["O", 0.1785, 0.4193, 0.9649], ["O", 0.5581, 0.8026, 0.9135], ["O", 0.8225, 0.076, 0.7142], ["Al", 0.8273, 0.527, 0.9459], ["Si", 0.2563, 0.0036, 0.6468], ["Si", 0.975, 0.9172, 0.6633], ["O", 0.2672, 0.9797, 0.679], ["O", 0.8344, 0.3006, 0.885], ["O", 0.6797, 0.303, 0.6308], ["O", 0.8969, 0.1657, 0.8127], ["Si", 0.7111, 0.9366, 0.6438], ["O", 0.9388, 0.4643, 0.9648], ["O", 0.3159, 0.3051, 0.8709], ["O", 0.9326, 0.3455, 0.6399], ["O", 0.7492, 0.0766, 0.6262], ["Si", 0.7902, 0.3294, 0.6552], ["O", 0.3098, 0.8599, 0.9766], ["O", 0.0868, 0.238, 0.6229], ["O", 0.804, 0.316, 0.773], ["O", 0.9271, 0.9723, 0.7926], ["Al", 0.7649, 0.6431, 0.8994], ["Si", 0.1993, 0.704, 0.6462], ["O", 0.336, 0.4321, 0.8132], ["O", 0.8651, 0.5297, 0.9095], ["O", 0.3401, 0.7864, 0.7322], ["O", 0.0993, 0.9849, 0.6393], ["O", 0.0944, 0.2347, 0.7212], ["O", 0.2102, 0.7252, 0.679], ["O", 0.7019, 0.4716, 0.7848], ["O", 0.9352, 0.7211, 0.7777], ["O", 0.5608, 0.5827, 0.7315], ["Si", 0.9471, 0.4565, 0.894], ["O", 0.3313, 0.0484, 0.7285], ["O", 0.4143, 0.4784, 0.6277], ["O", 0.105, 0.2392, 0.776], ["O", 0.6759, 0.9976, 0.8725], ["O", 0.5631, 0.0205, 0.7173], ["O", 0.4704, 0.3481, 0.6935], ["Si", 0.3258, 0.9641, 0.95], ["Si", 0.6934, 0.0702, 0.6965], ["Si", 0.0152, 0.1329, 0.8027], ["O", 0.8221, 0.7933, 0.735], ["O", 0.203, 0.8377, 0.7787], ["Si", 0.3602, 0.5475, 0.6506], ["O", 0.1282, 0.3755, 0.8658], ["Si", 0.1937, 0.309, 0.7482], ["O", 0.9958, 0.9766, 0.9567], ["O", 0.9214, 0.1921, 0.959], ["O", 0.8486, 0.9165, 0.6466], ["O", 0.4435, 0.4538, 0.9624], ["Al", 0.939, 0.8849, 0.7651], ["O", 0.3104, 0.2528, 0.7443], ["O", 0.0012, 0.9943, 0.6931], ["O", 0.7214, 0.7704, 0.8789], ["O", 0.3635, 0.1383, 0.6295], ["O", 0.7789, 0.6595, 0.8268], ["O", 0.7273, 0.6138, 0.6887], ["O", 0.6013, 0.8351, 0.744], ["Al", 0.2661, 0.618, 0.7571], ["O", 0.6349, 0.5153, 0.874], ["O", 0.9256, 0.7941, 0.9115], ["Al", 0.0154, 0.3734, 0.949], ["Si", 0.502, 0.9058, 0.7431], ["O", 0.0935, 0.5832, 0.7615], ["Al", 0.2435, 0.8561, 0.7077], ["Al", 0.3352, 0.5082, 0.9444], ["O", 0.3225, 0.6663, 0.6327], ["Si", 0.8171, 0.6109, 0.6613], ["O", 0.689, 0.2178, 0.8302], ["Al", 0.8689, 0.6729, 0.718], ["Al", 0.9654, 0.0975, 0.9321], ["O", 0.3933, 0.6841, 0.9577], ["Si", 0.003, 0.8424, 0.9404], ["O", 0.1964, 0.4431, 0.6596], ["Al", 0.5497, 0.4105, 0.9405], ["O", 0.1323, 0.1526, 0.8254], ["O", 0.6474, 0.9457, 0.6734], ["O", 0.4781, 0.3023, 0.9135], ["O", 0.065, 0.7605, 0.7275], ["O", 0.1066, 0.2172, 0.9124], ["Si", 0.2107, 0.341, 0.8901], ["O", 0.6933, 0.7081, 0.7797], ["O", 0.6253, 0.9182, 0.966], ["Si", 0.3758, 0.5937, 0.8162], ["O", 0.3772, 0.664, 0.786], ["O", 0.8251, 0.5214, 0.7359], ["O", 0.4206, 0.0164, 0.8261], ["Si", 0.9763, 0.1233, 0.7022], ["Al", 0.2997, 0.2847, 0.8319], ["Si", 0.105, 0.4897, 0.8466], ["O", 0.6933, 0.5778, 0.9332], ["O", 0.822, 0.9845, 0.9144], ["O", 0.2562, 0.604, 0.8351], ["Al", 0.5377, 0.5246, 0.697], ["O", 0.5199, 0.6684, 0.8341], ["O", 0.0579, 0.6089, 0.6285], ["Si", 0.2547, 0.0858, 0.7546], ["O", 0.7692, 0.6195, 0.6301], ["O", 0.247, 0.8614, 0.6295], ["Si", 0.0537, 0.3092, 0.6491], ["Al", 0.8472, 0.2877, 0.8066], ["O", 0.9281, 0.704, 0.9631], ["O", 0.3786, 0.1171, 0.9639], ["Al", 0.7022, 0.1646, 0.8676]]}, "structure_after_r2scan": {"lattice_angstrom": [[9.567, 5.524, 0.0], [-9.567, 5.524, 0.0], [0.0, 0.0, 47.416]], "sites_fractional": [["Ga", 0.0048, 0.5049, 0.5934], ["Ga", 0.1729, 0.831, 0.5905], ["Ga", 0.0088, 0.0068, 0.5934], ["Ga", 0.1641, 0.3243, 0.5902], ["Ga", 0.3347, 0.6645, 0.5911], ["Ga", 0.3426, 0.1651, 0.5929], ["Ga", 0.4921, 0.4963, 0.5934], ["Ga", 0.6635, 0.8253, 0.5898], ["Ga", 0.5102, 0.0029, 0.5873], ["Ga", 0.6701, 0.3322, 0.5934], ["Ga", 0.8245, 0.6572, 0.5937], ["Ga", 0.8304, 0.1587, 0.594], ["N", 0.1716, 0.6672, 0.5772], ["N", 0.3388, 0.998, 0.5774], ["N", 0.1762, 0.1621, 0.5778], ["N", 0.3271, 0.4974, 0.577], ["N", 0.4983, 0.8312, 0.5772], ["N", 0.5038, 0.3347, 0.5798], ["N", 0.6617, 0.658, 0.5778], ["N", 0.839, 0.9951, 0.5786], ["N", 0.6719, 0.1694, 0.577], ["N", 0.8364, 0.4989, 0.5792], ["N", 0.0, 0.8305, 0.5817], ["N", 0.9964, 0.3332, 0.579], ["Ga", 0.1671, 0.666, 0.5367], ["Ga", 0.3337, 0.0003, 0.5365], ["Ga", 0.168, 0.1657, 0.5369], ["Ga", 0.3326, 0.4998, 0.5366], ["Ga", 0.499, 0.8324, 0.5361], ["Ga", 0.5009, 0.3339, 0.5381], ["Ga", 0.6657, 0.6644, 0.5371], ["Ga", 0.8349, 0.0004, 0.5374], ["Ga", 0.6687, 0.1685, 0.5365], ["Ga", 0.8339, 0.4995, 0.5379], ["Ga", 0.9989, 0.8327, 0.5383], ["Ga", 0.9988, 0.3338, 0.5378], ["N", 0.0, 0.5, 0.5235], ["N", 0.1667, 0.8333, 0.5235], ["N", 0.0, 0.0, 0.5235], ["N", 0.1667, 0.3333, 0.5235], ["N", 0.3333, 0.6667, 0.5235], ["N", 0.3333, 0.1667, 0.5235], ["N", 0.5, 0.5, 0.5235], ["N", 0.6667, 0.8333, 0.5235], ["N", 0.5, 0.0, 0.5235], ["N", 0.6667, 0.3333, 0.5235], ["N", 0.8333, 0.6667, 0.5235], ["N", 0.8333, 0.1667, 0.5235], ["Ga", 0.0, 0.5, 0.4822], ["Ga", 0.1667, 0.8333, 0.4822], ["Ga", 0.0, 0.0, 0.4822], ["Ga", 0.1667, 0.3333, 0.4822], ["Ga", 0.3333, 0.6667, 0.4822], ["Ga", 0.3333, 0.1667, 0.4822], ["Ga", 0.5, 0.5, 0.4822], ["Ga", 0.6667, 0.8333, 0.4822], ["Ga", 0.5, 0.0, 0.4822], ["Ga", 0.6667, 0.3333, 0.4822], ["Ga", 0.8333, 0.6667, 0.4822], ["Ga", 0.8333, 0.1667, 0.4822], ["N", 0.1667, 0.6667, 0.4687], ["N", 0.3333, 1.0, 0.4687], ["N", 0.1667, 0.1667, 0.4687], ["N", 0.3333, 0.5, 0.4687], ["N", 0.5, 0.8333, 0.4687], ["N", 0.5, 0.3333, 0.4687], ["N", 0.6667, 0.6667, 0.4687], ["N", 0.8333, 1.0, 0.4687], ["N", 0.6667, 0.1667, 0.4687], ["N", 0.8333, 0.5, 0.4687], ["N", 0.0, 0.8333, 0.4687], ["N", 1.0, 0.3333, 0.4687], ["Ga", 0.1667, 0.6667, 0.4274], ["Ga", 0.3333, 1.0, 0.4274], ["Ga", 0.1667, 0.1667, 0.4274], ["Ga", 0.3333, 0.5, 0.4274], ["Ga", 0.5, 0.8333, 0.4274], ["Ga", 0.5, 0.3333, 0.4274], ["Ga", 0.6667, 0.6667, 0.4274], ["Ga", 0.8333, 1.0, 0.4274], ["Ga", 0.6667, 0.1667, 0.4274], ["Ga", 0.8333, 0.5, 0.4274], ["Ga", 0.0, 0.8333, 0.4274], ["Ga", 1.0, 0.3333, 0.4274], ["N", 0.0, 0.5, 0.4139], ["N", 0.1667, 0.8333, 0.4139], ["N", 0.0, 0.0, 0.4139], ["N", 0.1667, 0.3333, 0.4139], ["N", 0.3333, 0.6667, 0.4139], ["N", 0.3333, 0.1667, 0.4139], ["N", 0.5, 0.5, 0.4139], ["N", 0.6667, 0.8333, 0.4139], ["N", 0.5, 0.0, 0.4139], ["N", 0.6667, 0.3333, 0.4139], ["N", 0.8333, 0.6667, 0.4139], ["N", 0.8333, 0.1667, 0.4139], ["Ga", 0.0, 0.5, 0.3726], ["Ga", 0.1667, 0.8333, 0.3726], ["Ga", 0.0, 0.0, 0.3726], ["Ga", 0.1667, 0.3333, 0.3726], ["Ga", 0.3333, 0.6667, 0.3726], ["Ga", 0.3333, 0.1667, 0.3726], ["Ga", 0.5, 0.5, 0.3726], ["Ga", 0.6667, 0.8333, 0.3726], ["Ga", 0.5, 0.0, 0.3726], ["Ga", 0.6667, 0.3333, 0.3726], ["Ga", 0.8333, 0.6667, 0.3726], ["Ga", 0.8333, 0.1667, 0.3726], ["N", 0.1667, 0.6667, 0.3591], ["N", 0.3333, 1.0, 0.3591], ["N", 0.1667, 0.1667, 0.3591], ["N", 0.3333, 0.5, 0.3591], ["N", 0.5, 0.8333, 0.3591], ["N", 0.5, 0.3333, 0.3591], ["N", 0.6667, 0.6667, 0.3591], ["N", 0.8333, 1.0, 0.3591], ["N", 0.6667, 0.1667, 0.3591], ["N", 0.8333, 0.5, 0.3591], ["N", 0.0, 0.8333, 0.3591], ["N", 1.0, 0.3333, 0.3591], ["H", 0.3333, 1.0, 0.3376], ["H", 0.1667, 0.1667, 0.3376], ["H", 0.3333, 0.5, 0.3376], ["H", 0.5, 0.8333, 0.3376], ["H", 0.6667, 0.6667, 0.3376], ["H", 0.6667, 0.1667, 0.3376], ["H", 0.8333, 0.5, 0.3376], ["H", 0.0, 0.8333, 0.3376], ["H", 1.0, 0.3333, 0.3376], ["Ga", 0.9889, 0.4979, 0.0019], ["Ga", 0.178, 0.8368, 0.005], ["Ga", 0.0014, 0.0019, 0.9976], ["Ga", 0.1678, 0.3445, 0.0005], ["Ga", 0.3323, 0.6715, 0.9984], ["Ga", 0.3376, 0.1643, 0.9992], ["Ga", 0.4954, 0.4987, 0.9996], ["Ga", 0.6578, 0.8436, 0.9984], ["Ga", 0.4879, 0.9911, 0.0018], ["Ga", 0.6644, 0.3371, 0.9994], ["Ga", 0.8419, 0.6765, 0.0004], ["Ga", 0.8373, 0.166, 0.9963], ["N", 0.1615, 0.659, 0.014], ["N", 0.3362, 0.0091, 0.0182], ["N", 0.1682, 0.1717, 0.0101], ["N", 0.3357, 0.5075, 0.014], ["N", 0.4926, 0.83, 0.0157], ["N", 0.4974, 0.3342, 0.0136], ["N", 0.6677, 0.6742, 0.0097], ["N", 0.8343, 0.0002, 0.0116], ["N", 0.6661, 0.1654, 0.01], ["N", 0.8272, 0.5053, 0.015], ["N", 0.0086, 0.8425, 0.0136], ["N", 0.9949, 0.3317, 0.014], ["Ga", 0.1668, 0.6644, 0.0551], ["Ga", 0.3346, 0.0021, 0.0572], ["Ga", 0.1674, 0.1672, 0.0534], ["Ga", 0.3339, 0.5017, 0.0547], ["Ga", 0.4985, 0.8322, 0.0556], ["Ga", 0.4993, 0.3329, 0.0544], ["Ga", 0.6663, 0.6678, 0.0534], ["Ga", 0.8336, 0.0005, 0.0537], ["Ga", 0.6673, 0.1668, 0.0534], ["Ga", 0.8323, 0.5005, 0.0553], ["Ga", 0.001, 0.8351, 0.055], ["Ga", 0.9989, 0.3325, 0.0546], ["N", 0.0, 0.5, 0.0683], ["N", 0.1667, 0.8333, 0.0683], ["N", 0.0, 0.0, 0.0683], ["N", 0.1667, 0.3333, 0.0683], ["N", 0.3333, 0.6667, 0.0683], ["N", 0.3333, 0.1667, 0.0683], ["N", 0.5, 0.5, 0.0683], ["N", 0.6667, 0.8333, 0.0683], ["N", 0.5, 0.0, 0.0683], ["N", 0.6667, 0.3333, 0.0683], ["N", 0.8333, 0.6667, 0.0683], ["N", 0.8333, 0.1667, 0.0683], ["Ga", 0.0, 0.5, 0.1095], ["Ga", 0.1667, 0.8333, 0.1095], ["Ga", 0.0, 0.0, 0.1095], ["Ga", 0.1667, 0.3333, 0.1095], ["Ga", 0.3333, 0.6667, 0.1095], ["Ga", 0.3333, 0.1667, 0.1095], ["Ga", 0.5, 0.5, 0.1095], ["Ga", 0.6667, 0.8333, 0.1095], ["Ga", 0.5, 0.0, 0.1095], ["Ga", 0.6667, 0.3333, 0.1095], ["Ga", 0.8333, 0.6667, 0.1095], ["Ga", 0.8333, 0.1667, 0.1095], ["N", 0.1667, 0.6667, 0.123], ["N", 0.3333, 1.0, 0.123], ["N", 0.1667, 0.1667, 0.123], ["N", 0.3333, 0.5, 0.123], ["N", 0.5, 0.8333, 0.123], ["N", 0.5, 0.3333, 0.123], ["N", 0.6667, 0.6667, 0.123], ["N", 0.8333, 1.0, 0.123], ["N", 0.6667, 0.1667, 0.123], ["N", 0.8333, 0.5, 0.123], ["N", 0.0, 0.8333, 0.123], ["N", 1.0, 0.3333, 0.123], ["Ga", 0.1667, 0.6667, 0.1643], ["Ga", 0.3333, 1.0, 0.1643], ["Ga", 0.1667, 0.1667, 0.1643], ["Ga", 0.3333, 0.5, 0.1643], ["Ga", 0.5, 0.8333, 0.1643], ["Ga", 0.5, 0.3333, 0.1643], ["Ga", 0.6667, 0.6667, 0.1643], ["Ga", 0.8333, 1.0, 0.1643], ["Ga", 0.6667, 0.1667, 0.1643], ["Ga", 0.8333, 0.5, 0.1643], ["Ga", 0.0, 0.8333, 0.1643], ["Ga", 1.0, 0.3333, 0.1643], ["N", 0.0, 0.5, 0.1778], ["N", 0.1667, 0.8333, 0.1778], ["N", 0.0, 0.0, 0.1778], ["N", 0.1667, 0.3333, 0.1778], ["N", 0.3333, 0.6667, 0.1778], ["N", 0.3333, 0.1667, 0.1778], ["N", 0.5, 0.5, 0.1778], ["N", 0.6667, 0.8333, 0.1778], ["N", 0.5, 0.0, 0.1778], ["N", 0.6667, 0.3333, 0.1778], ["N", 0.8333, 0.6667, 0.1778], ["N", 0.8333, 0.1667, 0.1778], ["Ga", 0.0, 0.5, 0.2191], ["Ga", 0.1667, 0.8333, 0.2191], ["Ga", 0.0, 0.0, 0.2191], ["Ga", 0.1667, 0.3333, 0.2191], ["Ga", 0.3333, 0.6667, 0.2191], ["Ga", 0.3333, 0.1667, 0.2191], ["Ga", 0.5, 0.5, 0.2191], ["Ga", 0.6667, 0.8333, 0.2191], ["Ga", 0.5, 0.0, 0.2191], ["Ga", 0.6667, 0.3333, 0.2191], ["Ga", 0.8333, 0.6667, 0.2191], ["Ga", 0.8333, 0.1667, 0.2191], ["N", 0.1667, 0.6667, 0.2326], ["N", 0.3333, 1.0, 0.2326], ["N", 0.1667, 0.1667, 0.2326], ["N", 0.3333, 0.5, 0.2326], ["N", 0.5, 0.8333, 0.2326], ["N", 0.5, 0.3333, 0.2326], ["N", 0.6667, 0.6667, 0.2326], ["N", 0.8333, 1.0, 0.2326], ["N", 0.6667, 0.1667, 0.2326], ["N", 0.8333, 0.5, 0.2326], ["N", 0.0, 0.8333, 0.2326], ["N", 1.0, 0.3333, 0.2326], ["H", 0.3333, 1.0, 0.2541], ["H", 0.1667, 0.1667, 0.2541], ["H", 0.3333, 0.5, 0.2541], ["H", 0.5, 0.8333, 0.2541], ["H", 0.6667, 0.6667, 0.2541], ["H", 0.6667, 0.1667, 0.2541], ["H", 0.8333, 0.5, 0.2541], ["H", 0.0, 0.8333, 0.2541], ["H", 1.0, 0.3333, 0.2541], ["Si", 0.6364, 0.7075, 0.7476], ["Si", 0.7148, 0.3755, 0.7587], ["Al", 0.3473, 0.9581, 0.7919], ["O", 0.5348, 0.1768, 0.8717], ["O", 0.8319, 0.4665, 0.668], ["O", 0.9626, 0.1727, 0.672], ["O", 0.7136, 0.1941, 0.6795], ["O", 0.9751, 0.4199, 0.8225], ["O", 0.073, 0.9816, 0.7494], ["O", 0.4314, 0.9376, 0.932], ["O", 0.0391, 0.4452, 0.9166], ["O", 0.9478, 0.75, 0.6668], ["O", 0.2435, 0.4549, 0.7435], ["Al", 0.4838, 0.3217, 0.8774], ["Al", 0.4325, 0.225, 0.7223], ["Al", 0.6361, 0.6425, 0.8491], ["Si", 0.4987, 0.8395, 0.9414], ["O", 0.0326, 0.5544, 0.8688], ["O", 0.4446, 0.5775, 0.6762], ["O", 0.4499, 0.2721, 0.8359], ["Si", 0.5076, 0.1612, 0.8368], ["O", 0.3086, 0.0911, 0.7846], ["Si", 0.0596, 0.7021, 0.7626], ["O", 0.3083, 0.4717, 0.9093], ["Si", 0.6901, 0.8911, 0.8929], ["O", 0.6643, 0.3862, 0.9626], ["O", 0.4786, 0.9589, 0.7716], ["O", 0.5973, 0.7754, 0.6261], ["Si", 0.7554, 0.6144, 0.7945], ["O", 0.5721, 0.2682, 0.7435], ["O", 0.1613, 0.8943, 0.9376], ["O", 0.1731, 0.4199, 0.9647], ["O", 0.5516, 0.7989, 0.9139], ["O", 0.8092, 0.0638, 0.7147], ["Al", 0.8201, 0.5252, 0.9454], ["Si", 0.2497, 0.9917, 0.6473], ["Si", 0.9643, 0.9042, 0.662], ["O", 0.2588, 0.965, 0.6794], ["O", 0.8227, 0.2958, 0.8854], ["O", 0.6639, 0.2886, 0.6304], ["O", 0.8823, 0.1532, 0.8136], ["Si", 0.6977, 0.9163, 0.6431], ["O", 0.9318, 0.4614, 0.9647], ["O", 0.303, 0.2996, 0.8709], ["O", 0.9096, 0.3167, 0.6385], ["O", 0.7142, 0.0458, 0.6236], ["Si", 0.7727, 0.3108, 0.6548], ["O", 0.306, 0.8599, 0.9761], ["O", 0.0631, 0.2136, 0.6213], ["O", 0.7909, 0.3007, 0.7732], ["O", 0.9091, 0.9566, 0.7935], ["Al", 0.7557, 0.6391, 0.8989], ["Si", 0.1886, 0.6891, 0.6465], ["O", 0.3209, 0.4222, 0.8136], ["O", 0.8549, 0.5267, 0.909], ["O", 0.3222, 0.769, 0.7326], ["O", 0.0958, 0.9801, 0.6396], ["O", 0.0826, 0.2186, 0.7202], ["O", 0.1969, 0.7093, 0.6794], ["O", 0.6867, 0.4546, 0.7858], ["O", 0.9182, 0.7061, 0.7778], ["O", 0.547, 0.5671, 0.7309], ["Si", 0.9361, 0.4528, 0.8934], ["O", 0.3129, 0.0313, 0.7291], ["O", 0.3925, 0.453, 0.6266], ["O", 0.0847, 0.2216, 0.7755], ["O", 0.6669, 0.9943, 0.8731], ["O", 0.5451, 0.9987, 0.7164], ["O", 0.4586, 0.3292, 0.6938], ["Si", 0.3191, 0.9629, 0.9494], ["Si", 0.6787, 0.0512, 0.6964], ["Si", 0.9987, 0.1187, 0.803], ["O", 0.8049, 0.7785, 0.7355], ["O", 0.1868, 0.824, 0.7791], ["Si", 0.3439, 0.5257, 0.6501], ["O", 0.1144, 0.3699, 0.8661], ["Si", 0.1767, 0.2925, 0.748], ["O", 0.9881, 0.9737, 0.9567], ["O", 0.9159, 0.191, 0.959], ["O", 0.8456, 0.9118, 0.6434], ["O", 0.4377, 0.4529, 0.9621], ["Al", 0.9213, 0.8702, 0.7659], ["O", 0.2935, 0.2367, 0.7444], ["O", 0.9794, 0.9725, 0.6926], ["O", 0.7115, 0.7655, 0.8787], ["O", 0.3582, 0.1244, 0.6297], ["O", 0.7644, 0.6471, 0.8271], ["O", 0.7201, 0.6002, 0.6886], ["O", 0.5834, 0.8177, 0.7445], ["Al", 0.2481, 0.6015, 0.7574], ["O", 0.6218, 0.5095, 0.8743], ["O", 0.9172, 0.7907, 0.9113], ["Al", 0.0097, 0.3721, 0.9483], ["Si", 0.4843, 0.8884, 0.7432], ["O", 0.0769, 0.5687, 0.762], ["Al", 0.2277, 0.8401, 0.7082], ["Al", 0.3295, 0.5076, 0.944], ["O", 0.3129, 0.6514, 0.6332], ["Si", 0.8076, 0.5955, 0.6608], ["O", 0.6763, 0.2098, 0.8305], ["Al", 0.8502, 0.6552, 0.7197], ["Al", 0.9568, 0.0943, 0.932], ["O", 0.3883, 0.6833, 0.9577], ["Si", 0.9949, 0.8395, 0.9401], ["O", 0.1782, 0.4208, 0.6577], ["Al", 0.5424, 0.4082, 0.9398], ["O", 0.1185, 0.1416, 0.8254], ["O", 0.6432, 0.9271, 0.6735], ["O", 0.4656, 0.297, 0.9135], ["O", 0.0468, 0.7442, 0.7276], ["O", 0.0976, 0.2169, 0.9129], ["Si", 0.2005, 0.3386, 0.89], ["O", 0.6745, 0.6883, 0.7797], ["O", 0.6145, 0.9205, 0.9665], ["Si", 0.3627, 0.5843, 0.8162], ["O", 0.362, 0.6512, 0.7858], ["O", 0.8061, 0.5031, 0.7366], ["O", 0.4079, 0.0075, 0.8262], ["Si", 0.9609, 0.1052, 0.7022], ["Al", 0.2851, 0.2745, 0.8319], ["Si", 0.0921, 0.483, 0.8462], ["O", 0.6852, 0.5759, 0.9329], ["O", 0.8129, 0.9787, 0.9149], ["O", 0.2444, 0.5969, 0.8352], ["Al", 0.5263, 0.5058, 0.6968], ["O", 0.5077, 0.6609, 0.8339], ["O", 0.0494, 0.589, 0.6289], ["Si", 0.2353, 0.069, 0.755], ["O", 0.7547, 0.5987, 0.6296], ["O", 0.2358, 0.847, 0.63], ["Si", 0.0341, 0.2858, 0.6483], ["Al", 0.8344, 0.2758, 0.8069], ["O", 0.9203, 0.7015, 0.9629], ["O", 0.3716, 0.1153, 0.9636], ["Al", 0.6914, 0.1604, 0.8676]]}, "definitions": "The barrier for holes is the channel's valence edge less the insulator's, and that for electrons is the insulator's conduction edge less the channel's. By our own rule, the glass's valence edge passes over one filled level for every 20 anions, which in oxides usually puts it 0.2 to 0.7 eV under the highest, and with nitrogen can put it further. Its conduction edge passes over up to as many empty levels that are spread over fewer than ten atoms.", "notes_on_the_results": {"known_limit": "Against 12 measured cases on GaN and SiC, ten of this method's conduction edges were within about 0.8 eV, as often high as low. MgO's was about 3 eV too low, and that of an oxide of Al and Ti 1.5 eV too high. So a change in the barrier for electrons between insulators was no better than predicting none. "}, "run_times": ["r²SCAN and HSE06 on the channel's crystal (4 atoms): 11 s on 16 vCPUs (Intel Xeon).", "melt, quench and vibrations of the glass with PET-MAD, 6 runs (112 atoms): 2,626 to 3,510 s each on 4 vCPUs (AMD EPYC).", "r²SCAN relaxation of the glass in the DFT code, 6 runs (112 atoms): 91 to 248 s each on 16 vCPUs (AMD EPYC, Intel Xeon).", "levels of the glass in the DFT code, once with HSE06 and twice with dielectric-dependent PBE0, 6 runs (112 atoms): 170 to 353 s each on 16 vCPUs (AMD EPYC, Intel Xeon).", "melt and quench of the insulator on the channel with PET-MAD, 10 runs (303 atoms): 1,277 to 1,824 s each on 16 vCPUs (AMD EPYC).", "r²SCAN relaxation of the stack in the DFT code, 10 runs (393 atoms): 343 to 1,706 s each on 16 vCPUs (AMD EPYC, Intel Xeon)."]}